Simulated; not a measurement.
{"material": "amorphous SiO₂", "defect": "Os in place of Si", "method": "These results are calculated by density functional theory, in the hybrid HSE06 unless a key names another functional. The film is modelled by 6 periodic cells, with no surface, which were chosen from 12 for a low energy, a wide gap and few dangling bonds. First the learned potential PET-MAD-S 1.6 quenched them from the melt at about 80 K/ps, with springs to keep hot anions from pairing. r²SCAN then aged each by keeping whichever of over 100 local disturbances lowered it, and r²SCAN+rVV10 relaxed it to zero stress. Plain r²SCAN then relaxed its atoms once more. Each site is a random Si atom of a cell. The film only relaxes about the defect, and isn't melted or annealed with it, so an impurity that was there during growth may be bonded otherwise. Our plane-wave PAW DFT code relaxed each charge at fixed volume and spin, first in r²SCAN (500 eV) from distorted starts and from the neighbouring charges' structures, and then in HSE06 (450 eV) from the best of those, at the k-point (¼, ¼, ¼), with Γ too for the band edges. Spin–orbit coupling and zero-point motion are left out. Charged cells have Kumagai and Oba's correction, and vertical levels that of Gake et al., both in our own code, with the film's dielectric constants from perturbation theory in r²SCAN, at Γ in one to three of its cells.", "known_error": "In our tests, mostly on vacancies, H and main-group guests in oxides and nitrides, a site's thermodynamic level in HSE06 moved by 0.05 eV in VASP at the same structures (root mean square), by 0.2 in a cell four times as large, and by 0.2 with 60% more starts, which moved a mean of six sites by 0.1. Most hardly moved, and a few by 1 eV or more. Those starts moved HSE06's vertical levels by 0.4 eV, and formation energies in both HSE06 and r²SCAN by 0.2, apart from two sites in Si₃N₄. Where we compared them, HSE06's gaps of such cells lay from about 1.5 eV under measured ones (SiO₂ and AlN) to about 1 over (Nb₂O₅), so whether a level near an edge is in a real film's gap isn't settled.", "check_against_measurements": "In HSE06, eleven vertical levels in amorphous oxides were 0.9 eV from measured absorption, photoemission and detrapping energies (root mean square), which misses our bar of 0.6, though an absorption also has the attraction that these leave out. The error in a change was 1.2 eV, against 2.1 for predicting none. HSE06's thermodynamic levels in two silicate glasses failed against redox potentials in melts: under 80% of pairs were in order, and changes were worse than predicting none. A melt compensates each charge and these cells don't, and the errors follow the defect's charge, by about 1 eV for each unit.", "warnings": ["Some of these results are doubtful; see the notes after them."], "definitions": "A level is the Fermi level at which two relaxed charges are equal in energy, whatever barrier lies between them. A vertical level keeps the atoms of its first charge, and has no attraction between electron and hole. Each method's edges are its own highest filled and lowest empty levels of the same cell with nothing added. They can be tail states, and they and the film's own traps can lie on the miscoordinated atoms that a fast quench leaves. U is the level at which a charge gains an electron less that at which it loses one. It is given only at sites where every carrier is on or beside the defect, and the spin on the Os changes in both steps with no bond between anions made or broken, so its mean needn't be the difference of the mean levels. A carrier counts as spread if under about half of it lies in a sphere of 15 atoms' volume. So small a cell can't hold a shallow, hydrogen-like state. A state with no unpaired electron is spin-restricted. Each method has its own state of each charge, which is the lowest that it found, except that one with a spread carrier has to be 0.7 eV lower to count, and one with a carrier trapped elsewhere 0.5 eV. Charges that weren't tried can be lower, as the film itself can trap further carriers. A bond is any contact within 0.45 Å of the covalent radii's sum that no third atom bridges at over 80°. Formation energies have the Fermi level at the method's own valence edge, and exchange atoms with hcp Os and Si. They leave out what the glass itself gained, where undoing the defect shows a gain. If the Os held all the change, its formal valence would be the charge plus 4. An atom's spin or share is that in its Voronoi cell.", "charges_tried": ["+2", "+1", "0", "−1", "−2"], "site": "2 of 6", "place_angstrom": [9.04, 5.75, 11.09], "bonds_of_the_Si_that_was_there_in_r2scan": "O at 1.60, O at 1.61, O at 1.62, O at 1.62 Å", "the_host_cells_atoms_by_number_of_bonds_in_r2scan": {"O": {"2": 72}, "Si": {"4": 36}}, "structure_before_relaxing_made_from_the_r2scan_host": {"lattice_angstrom": [[11.727, 0.015, -0.007], [0.015, 11.403, 0.171], [-0.007, 0.171, 11.573]], "positions_angstrom": {"O1": [3.82, 2.45, 1.67], "O2": [4.86, 1.62, 11.24], "O3": [5.85, 9.45, 1.54], "O4": [7.17, 10.68, 3.38], "O5": [0.85, 3.22, 7.81], "O6": [8.36, 8.76, 2.03], "O7": [6.43, 3.31, 5.99], "O8": [9.11, 4.17, 11.43], "O9": [11.18, 3.27, 10.03], "O10": [3.22, 9.47, 1.35], "O11": [8.32, 3.77, 4.19], "O12": [1.16, 5.36, 11.24], "O13": [7.91, 1.78, 7.53], "O14": [8.79, 6.46, 0.84], "O15": [11.63, 5.28, 2.88], "O16": [5.78, 6.83, 11.23], "O17": [3.09, 5.37, 9.44], "O18": [7.32, 2.04, 10.7], "O19": [3.64, 5.29, 0.4], "O20": [8.17, 5.28, 6.36], "O21": [9.35, 11.15, 6.89], "O22": [2.46, 0.52, 0.26], "O23": [4.16, 6.84, 4.23], "O24": [1.59, 3.27, 2.78], "O25": [9.71, 1.6, 11.51], "O26": [4.35, 0.02, 2.32], "O27": [10.11, 4.2, 7.78], "O28": [1.82, 3.36, 5.32], "O29": [9.74, 2.1, 5.67], "O30": [3.39, 2.97, 7.4], "O31": [10.5, 1.63, 8.13], "O32": [2.71, 7.66, 7.98], "O33": [7.91, 6.12, 9.99], "O34": [2.26, 5.29, 6.94], "O35": [10.15, 9.5, 11.03], "O36": [11.37, 3.28, 1.02], "O37": [10.45, 6.17, 10.46], "O38": [9.48, 6.71, 3.33], "O39": [6.07, 1.78, 3.05], "O40": [0.41, 8.67, 6.94], "O41": [2.91, 10.07, 10.35], "O42": [8.49, 11.21, 10.05], "O43": [2.39, 10.21, 7.74], "O44": [5.48, 5.63, 2.1], "O45": [10.49, 5.0, 5.21], "O46": [3.56, 0.79, 8.89], "O47": [9.61, 8.83, 5.98], "O48": [8.69, 1.38, 3.32], "O49": [3.83, 4.37, 3.79], "O50": [10.86, 8.05, 1.54], "O51": [5.88, 4.16, 11.47], "O52": [2.65, 8.63, 5.55], "O53": [0.72, 6.24, 8.84], "O54": [0.58, 7.9, 10.9], "O55": [0.8, 9.96, 0.5], "O56": [4.88, 9.89, 8.46], "O57": [7.2, 9.56, 7.13], "O58": [11.51, 7.32, 4.8], "O59": [6.25, 5.4, 4.52], "O60": [7.83, 11.16, 0.94], "O61": [7.63, 8.71, 10.56], "O62": [7.03, 0.81, 5.27], "O63": [10.34, 6.71, 7.13], "O64": [10.8, 2.86, 3.47], "O65": [5.33, 1.24, 7.14], "O66": [3.54, 1.84, 4.09], "O67": [5.32, 2.93, 9.14], "O68": [4.46, 9.29, 3.81], "O69": [5.12, 8.33, 6.26], "O70": [9.31, 9.15, 8.58], "O71": [6.15, 7.63, 8.66], "O72": [2.7, 3.19, 10.94], "Si73": [8.33, 0.85, 11.11], "Si74": [0.28, 6.41, 10.38], "Si75": [0.06, 3.68, 2.53], "Si76": [5.88, 2.74, 10.65], "Si77": [4.47, 9.85, 2.3], "Si78": [10.8, 6.07, 4.03], "Si79": [5.82, 8.86, 7.63], "Si80": [11.47, 8.79, 0.22], "Si81": [9.37, 1.3, 7.03], "Si82": [6.67, 1.8, 6.49], "Si83": [3.46, 10.57, 8.91], "Si84": [10.33, 3.1, 11.4], "Si85": [8.88, 9.63, 10.06], "Si86": [6.84, 7.34, 10.1], "Si87": [11.11, 3.1, 8.43], "Si88": [3.4, 1.83, 0.23], "Si89": [8.82, 9.66, 7.13], "Si90": [2.02, 8.8, 7.04], "Si91": [7.33, 9.98, 1.93], "Si92": [4.92, 5.55, 3.63], "Si93": [2.36, 10.31, 0.25], "Si94": [4.12, 8.26, 4.99], "Si95": [10.93, 7.91, 6.2], "Si96": [4.49, 1.52, 2.82], "Si97": [7.23, 0.81, 3.68], "Si98": [7.3, 4.45, 5.26], "Si99": [9.41, 2.56, 4.17], "Si100": [2.69, 3.24, 3.97], "Si101": [2.24, 6.15, 8.3], "Si102": [2.64, 4.81, 10.9], "Si103": [4.38, 2.0, 8.19], "Si104": [9.36, 7.51, 1.93], "Si105": [5.25, 5.38, 0.51], "Si106": [9.77, 5.28, 6.65], "Si107": [2.07, 3.68, 6.87], "Os108": [9.04, 5.75, 11.09]}}, "gap_in_hse06_ev": 7.51, "gap_in_r2scan_ev": 6.36, "levels": [{"charges": "+2/+1", "above_valence_edge_in_hse06_ev": 0.65, "below_conduction_edge_in_hse06_ev": 6.86, "above_valence_edge_in_r2scan_ev": 0.07}, {"charges": "+1/0", "above_valence_edge_in_hse06_ev": 2.81, "below_conduction_edge_in_hse06_ev": 4.7, "above_valence_edge_in_r2scan_ev": 1.94}, {"charges": "0/−1", "above_valence_edge_in_hse06_ev": 4.5, "below_conduction_edge_in_hse06_ev": 3.01, "above_valence_edge_in_r2scan_ev": 3.7}, {"charges": "−1/−2", "above_valence_edge_in_hse06_ev": 6.3, "below_conduction_edge_in_hse06_ev": 1.21, "above_valence_edge_in_r2scan_ev": 5.37}], "vertical_levels": [{"from_charge": "+2", "to_charge": "+1", "above_valence_edge_in_hse06_ev": 1.73, "below_conduction_edge_in_hse06_ev": 5.78}, {"from_charge": "+1", "to_charge": "+2", "above_valence_edge_in_hse06_ev": -0.44, "below_conduction_edge_in_hse06_ev": 7.95, "notes_on_hse06": ["Here it lies within the valence band."]}, {"from_charge": "+1", "to_charge": "0", "above_valence_edge_in_hse06_ev": 3.95, "below_conduction_edge_in_hse06_ev": 3.56}, {"from_charge": "0", "to_charge": "+1", "above_valence_edge_in_hse06_ev": 1.42, "below_conduction_edge_in_hse06_ev": 6.09}, {"from_charge": "0", "to_charge": "−1", "above_valence_edge_in_hse06_ev": 5.99, "below_conduction_edge_in_hse06_ev": 1.52}, {"from_charge": "−1", "to_charge": "0", "above_valence_edge_in_hse06_ev": 3.26, "below_conduction_edge_in_hse06_ev": 4.25}, {"from_charge": "−1", "to_charge": "−2", "above_valence_edge_in_hse06_ev": 8.52, "below_conduction_edge_in_hse06_ev": -1.01, "notes_on_hse06": ["Here it lies within the conduction band."]}, {"from_charge": "−2", "to_charge": "−1", "above_valence_edge_in_hse06_ev": 4.59, "below_conduction_edge_in_hse06_ev": 2.92}], "u_by_charge_in_hse06_ev": {"+1": 2.16, "0": 1.69, "−1": 1.8}, "states_in_hse06": [{"charge": "+2", "unpaired_electrons": 2, "carriers": "on or beside the defect", "lowest_of_the_charges_tried_at_fermi_levels": "below 0.65 eV", "formation_energy_in_r2scan_ev": 7.35, "correction_included_in_hse06_ev": 1.97, "bonds_of_the_added_Os": "O at 1.75, O at 1.78, O at 1.80, O at 1.80, O at 2.32 Å", "atoms_with_most_spin": [{"atom": "Os108", "spin": 1.19}, {"atom": "O37", "spin": 0.31, "from_the_added_atom_angstrom": 1.8, "bonds": "Si at 1.66, Os at 1.80 Å"}, {"atom": "O14", "spin": 0.18, "from_the_added_atom_angstrom": 1.8, "bonds": "Si at 1.73, Os at 1.75 Å"}, {"atom": "O8", "spin": 0.13, "from_the_added_atom_angstrom": 1.8, "bonds": "Si at 1.77, Os at 1.78 Å"}], "other_minima": [{"uncorrected_energy_over_this_in_hse06_ev": 0.33, "unpaired_electrons": 0}], "unpaired_electrons_tried_in_either_method": [0, 2], "starts": {"HSE06": 4, "r²SCAN": 23}, "largest_force_ev_per_angstrom": 0.029, "relaxed_positions_of_atoms_that_moved_over_0.15_angstrom": {"O2": [4.93, 1.44, 11.3], "O3": [5.74, 9.52, 1.47], "O5": [0.79, 2.97, 7.79], "O6": [8.08, 8.65, 2.24], "O8": [9.01, 4.01, 11.45], "O12": [1.49, 5.24, 11.4], "O14": [9.02, 6.63, 1.0], "O16": [6.66, 6.32, 11.22], "O18": [7.42, 1.81, 10.66], "O19": [4.08, 5.37, 0.1], "O25": [9.77, 1.52, 11.67], "O28": [1.93, 3.46, 5.41], "O30": [3.35, 3.18, 7.62], "O31": [10.35, 1.57, 8.15], "O33": [8.39, 6.41, 9.56], "O34": [1.79, 5.31, 7.15], "O35": [10.23, 9.06, 10.97], "O37": [10.68, 5.76, 10.8], "O38": [9.49, 6.74, 3.48], "O42": [8.8, 11.11, 10.12], "O44": [5.66, 5.51, 2.09], "O50": [10.7, 8.57, 1.89], "O51": [6.1, 3.86, 11.59], "O53": [0.79, 6.61, 9.27], "O54": [0.55, 7.63, 11.74], "O55": [0.73, 10.03, 0.36], "O60": [7.93, 10.99, 0.95], "O65": [5.18, 1.39, 7.03], "O72": [2.99, 3.2, 10.8], "Si73": [8.45, 0.7, 11.18], "Si74": [0.5, 6.35, 10.81], "Si76": [5.98, 2.5, 10.68], "Si80": [11.45, 8.81, 0.46], "Si84": [10.43, 2.96, 11.46], "Si85": [9.03, 9.53, 10.02], "Si86": [6.99, 7.36, 9.92], "Si101": [2.12, 6.27, 8.39], "Si102": [2.93, 4.81, 10.81], "Si104": [9.37, 7.75, 2.26], "Si105": [5.59, 5.13, 0.54]}}, {"charge": "+1", "unpaired_electrons": 1, "carriers": "on or beside the defect", "lowest_of_the_charges_tried_at_fermi_levels": "above 0.65 eV and below 2.81 eV", "formation_energy_in_r2scan_ev": 7.42, "correction_included_in_hse06_ev": 0.57, "bonds_of_the_added_Os": "O at 1.77, O at 1.83, O at 1.84, O at 1.86, O at 2.34 Å", "atoms_with_most_spin": [{"atom": "Os108", "spin": 0.65}, {"atom": "O14", "spin": 0.13, "from_the_added_atom_angstrom": 1.8, "bonds": "Si at 1.67, Os at 1.77 Å"}, {"atom": "O37", "spin": 0.12, "from_the_added_atom_angstrom": 1.9, "bonds": "Si at 1.61, Os at 1.86 Å"}], "other_minima": [{"uncorrected_energy_over_this_in_hse06_ev": 0.08, "unpaired_electrons": 1}, {"uncorrected_energy_over_this_in_hse06_ev": 0.38, "unpaired_electrons": 3}], "unpaired_electrons_tried_in_either_method": [1, 3], "starts": {"HSE06": 3, "r²SCAN": 16}, "largest_force_ev_per_angstrom": 0.026, "relaxed_positions_of_atoms_that_moved_over_0.15_angstrom": {"O2": [4.92, 1.44, 11.29], "O4": [7.04, 10.78, 3.38], "O5": [0.79, 2.97, 7.76], "O6": [8.14, 8.72, 2.3], "O8": [8.96, 3.99, 11.46], "O9": [11.18, 3.11, 10.04], "O12": [1.49, 5.23, 11.44], "O14": [8.95, 6.64, 1.06], "O16": [6.59, 6.36, 11.2], "O18": [7.39, 1.8, 10.64], "O19": [4.06, 5.36, 0.12], "O28": [1.94, 3.46, 5.4], "O30": [3.35, 3.17, 7.61], "O31": [10.36, 1.56, 8.13], "O33": [8.35, 6.37, 9.51], "O34": [1.81, 5.31, 7.13], "O35": [10.22, 9.09, 10.97], "O37": [10.69, 5.58, 10.98], "O38": [9.5, 6.76, 3.52], "O42": [8.78, 11.12, 10.13], "O44": [5.66, 5.52, 2.08], "O50": [10.74, 8.51, 1.88], "O51": [6.07, 3.87, 11.59], "O53": [0.71, 6.47, 9.26], "O54": [0.56, 7.62, 11.64], "O60": [7.94, 11.02, 0.96], "O62": [6.93, 0.92, 5.23], "O65": [5.19, 1.4, 7.03], "O72": [2.98, 3.19, 10.8], "Si73": [8.46, 0.73, 11.17], "Si74": [0.42, 6.26, 10.83], "Si76": [5.97, 2.51, 10.68], "Si80": [11.46, 8.78, 0.44], "Si85": [9.02, 9.54, 10.02], "Si86": [7.01, 7.33, 9.89], "Si101": [2.07, 6.25, 8.41], "Si102": [2.91, 4.81, 10.83], "Si104": [9.37, 7.73, 2.25], "Si105": [5.58, 5.15, 0.52], "Os108": [8.85, 5.81, 11.18]}}, {"charge": "0", "unpaired_electrons": 2, "carriers": "on or beside the defect", "lowest_of_the_charges_tried_at_fermi_levels": "above 2.81 eV and below 4.50 eV", "formation_energy_in_r2scan_ev": 9.37, "bonds_of_the_added_Os": "O at 1.84, O at 1.85, O at 1.87, O at 1.89 Å", "atoms_with_most_spin": [{"atom": "Os108", "spin": 1.42}, {"atom": "O33", "spin": 0.15, "from_the_added_atom_angstrom": 1.9, "bonds": "Si at 1.61, Os at 1.89 Å"}, {"atom": "O37", "spin": 0.14, "from_the_added_atom_angstrom": 1.9, "bonds": "Si at 1.61, Os at 1.87 Å"}, {"atom": "O8", "spin": 0.11, "from_the_added_atom_angstrom": 1.8, "bonds": "Si at 1.64, Os at 1.84 Å"}], "other_minima": [{"uncorrected_energy_over_this_in_hse06_ev": 0.08, "unpaired_electrons": 0}, {"uncorrected_energy_over_this_in_hse06_ev": 0.09, "unpaired_electrons": 2}, {"uncorrected_energy_over_this_in_hse06_ev": 0.17, "unpaired_electrons": 0}, {"uncorrected_energy_over_this_in_hse06_ev": 0.29, "unpaired_electrons": 4}, {"uncorrected_energy_over_this_in_hse06_ev": 0.34, "unpaired_electrons": 2}, {"uncorrected_energy_over_this_in_hse06_ev": 1.14, "unpaired_electrons": 4}], "unpaired_electrons_tried_in_either_method": [0, 2, 4], "starts": {"HSE06": 7, "r²SCAN": 19}, "largest_force_ev_per_angstrom": 0.021, "relaxed_positions_of_atoms_that_moved_over_0.15_angstrom": {"O1": [3.59, 2.33, 1.72], "O2": [4.89, 1.63, 11.4], "O4": [6.97, 10.74, 3.45], "O5": [1.04, 3.24, 8.02], "O6": [8.28, 8.83, 2.35], "O7": [6.45, 3.4, 6.14], "O8": [9.51, 4.02, 11.89], "O9": [11.15, 2.96, 10.0], "O13": [8.14, 1.86, 7.43], "O14": [8.43, 6.72, 0.92], "O18": [7.41, 2.13, 11.01], "O23": [4.08, 6.71, 4.37], "O24": [1.57, 3.31, 3.05], "O25": [9.85, 1.45, 11.68], "O26": [4.18, -0.07, 2.41], "O27": [10.28, 4.04, 7.66], "O28": [1.93, 3.3, 5.53], "O29": [9.88, 1.96, 5.46], "O30": [3.59, 3.03, 7.54], "O31": [10.75, 1.51, 7.88], "O33": [8.06, 6.58, 9.91], "O34": [2.41, 5.3, 7.01], "O35": [9.98, 9.55, 11.11], "O36": [11.82, 3.01, 0.98], "O37": [10.48, 5.57, 10.04], "O39": [5.91, 1.77, 3.01], "O42": [8.46, 11.36, 10.11], "O48": [8.55, 1.41, 3.2], "O49": [3.93, 4.25, 3.88], "O50": [10.72, 8.12, 1.6], "O51": [5.9, 4.19, 11.63], "O54": [0.14, 7.7, 10.9], "O55": [0.76, 9.81, 0.36], "O61": [7.39, 8.98, 10.55], "O62": [7.0, 0.96, 5.26], "O63": [10.51, 6.59, 7.09], "O64": [10.64, 2.89, 3.2], "O65": [5.54, 1.26, 7.33], "O67": [5.45, 2.9, 9.32], "O68": [4.44, 9.08, 3.67], "Si73": [8.39, 0.87, 11.28], "Si74": [0.19, 6.24, 10.27], "Si76": [5.94, 2.75, 10.86], "Si80": [11.3, 8.74, 0.21], "Si81": [9.53, 1.25, 6.86], "Si82": [6.78, 1.88, 6.55], "Si84": [10.62, 2.87, 11.51], "Si85": [8.75, 9.76, 10.09], "Si86": [6.76, 7.52, 10.12], "Si87": [11.24, 2.97, 8.4], "Si96": [4.33, 1.44, 2.84], "Si97": [7.1, 0.88, 3.67], "Si100": [2.73, 3.2, 4.15], "Si103": [4.53, 2.01, 8.33], "Si104": [9.24, 7.59, 2.05], "Si106": [9.9, 5.19, 6.61], "Si107": [2.24, 3.69, 7.04], "Os108": [9.04, 5.67, 11.24]}}, {"charge": "−1", "unpaired_electrons": 3, "carriers": "on or beside the defect", "lowest_of_the_charges_tried_at_fermi_levels": "above 4.50 eV and below 6.30 eV", "formation_energy_in_r2scan_ev": 13.06, "correction_included_in_hse06_ev": 0.24, "bonds_of_the_added_Os": "O at 1.92, O at 1.92, O at 1.92, O at 1.95 Å", "atoms_with_most_spin": [{"atom": "Os108", "spin": 2.24}, {"atom": "O14", "spin": 0.19, "from_the_added_atom_angstrom": 1.9, "bonds": "Si at 1.60, Os at 1.95 Å"}, {"atom": "O8", "spin": 0.18, "from_the_added_atom_angstrom": 1.9, "bonds": "Si at 1.60, Os at 1.92 Å"}, {"atom": "O37", "spin": 0.17, "from_the_added_atom_angstrom": 1.9, "bonds": "Si at 1.59, Os at 1.92 Å"}], "other_minima": [{"uncorrected_energy_over_this_in_hse06_ev": 0.52, "unpaired_electrons": 3}], "unpaired_electrons_tried_in_either_method": [1, 3, 5], "starts": {"HSE06": 2, "r²SCAN": 18}, "largest_force_ev_per_angstrom": 0.041, "relaxed_positions_of_atoms_that_moved_over_0.15_angstrom": {"O1": [3.55, 2.3, 1.73], "O2": [4.85, 1.63, 11.41], "O4": [7.0, 10.7, 3.46], "O5": [1.0, 3.28, 8.05], "O6": [8.25, 8.76, 2.29], "O7": [6.46, 3.41, 6.1], "O8": [9.72, 4.18, 12.1], "O9": [11.12, 2.95, 10.05], "O12": [1.14, 5.32, 11.1], "O13": [8.1, 1.85, 7.42], "O14": [8.28, 6.48, 1.06], "O18": [7.38, 2.15, 11.1], "O22": [2.39, 0.45, 0.13], "O23": [4.06, 6.7, 4.42], "O24": [1.58, 3.32, 3.11], "O25": [9.83, 1.54, 11.77], "O26": [4.13, -0.09, 2.44], "O27": [10.23, 4.01, 7.64], "O28": [1.95, 3.25, 5.58], "O29": [9.85, 1.99, 5.47], "O30": [3.57, 3.06, 7.63], "O31": [10.72, 1.53, 7.91], "O32": [2.82, 7.75, 7.88], "O33": [8.1, 6.73, 9.83], "O34": [2.41, 5.31, 6.99], "O35": [9.96, 9.58, 11.13], "O36": [11.93, 2.95, 1.01], "O37": [10.49, 5.51, 9.84], "O39": [5.91, 1.73, 2.97], "O42": [8.48, 11.42, 10.16], "O44": [5.35, 5.73, 2.17], "O47": [9.62, 8.73, 6.09], "O48": [8.55, 1.4, 3.22], "O49": [3.93, 4.25, 3.92], "O50": [10.64, 8.0, 1.55], "O51": [5.83, 4.2, 11.65], "O53": [0.86, 6.4, 8.76], "O54": [0.1, 7.7, 10.83], "O55": [0.74, 9.74, 0.39], "O56": [4.84, 10.0, 8.34], "O60": [7.9, 11.13, 1.08], "O61": [7.35, 9.06, 10.55], "O62": [6.96, 0.95, 5.25], "O63": [10.5, 6.59, 7.09], "O64": [10.67, 2.87, 3.21], "O65": [5.49, 1.3, 7.3], "O67": [5.47, 2.88, 9.34], "O68": [4.46, 9.03, 3.63], "O70": [9.24, 9.35, 8.67], "O71": [6.0, 7.75, 8.69], "Si73": [8.4, 0.92, 11.34], "Si74": [0.13, 6.23, 10.18], "Si76": [5.92, 2.76, 10.9], "Si80": [11.25, 8.68, 0.21], "Si81": [9.52, 1.27, 6.87], "Si84": [10.63, 2.96, 11.6], "Si85": [8.73, 9.82, 10.12], "Si86": [6.78, 7.57, 10.11], "Si93": [2.28, 10.22, 0.14], "Si96": [4.32, 1.42, 2.84], "Si100": [2.74, 3.19, 4.19], "Si101": [2.37, 6.25, 8.29], "Si103": [4.52, 2.02, 8.35], "Si104": [9.15, 7.45, 2.01], "Si106": [9.89, 5.18, 6.6], "Si107": [2.21, 3.7, 7.08]}}, {"charge": "−2", "unpaired_electrons": 2, "carriers": "on or beside the defect", "lowest_of_the_charges_tried_at_fermi_levels": "above 6.30 eV", "formation_energy_in_r2scan_ev": 18.44, "correction_included_in_hse06_ev": 1.35, "bonds_of_the_added_Os": "O at 1.91, O at 1.95, O at 1.98, O at 1.99, Si at 2.40 Å", "atoms_with_most_spin": [{"atom": "Os108", "spin": 1.48}, {"atom": "O8", "spin": 0.17, "from_the_added_atom_angstrom": 1.9, "bonds": "Si at 1.68, Os at 1.91 Å"}, {"atom": "O33", "spin": 0.13, "from_the_added_atom_angstrom": 1.9, "bonds": "Si at 1.60, Os at 1.95 Å"}], "unpaired_electrons_tried_in_either_method": [0, 2, 4], "starts": {"HSE06": 1, "r²SCAN": 21}, "largest_force_ev_per_angstrom": 0.025, "relaxed_positions_of_atoms_that_moved_over_0.15_angstrom": {"O1": [3.74, 2.24, 1.61], "O2": [5.09, 1.37, 11.3], "O3": [5.81, 9.74, 1.51], "O5": [0.73, 2.96, 7.81], "O6": [8.03, 8.53, 2.21], "O8": [9.05, 3.9, 12.47], "O9": [11.0, 3.13, 10.06], "O11": [8.27, 3.87, 4.08], "O12": [1.81, 5.09, 11.67], "O13": [7.68, 1.63, 7.45], "O14": [8.89, 6.59, 0.65], "O16": [5.7, 7.49, 11.38], "O17": [3.23, 5.53, 9.52], "O18": [7.48, 1.22, 10.36], "O19": [4.45, 4.99, 0.22], "O21": [9.32, 11.2, 6.65], "O22": [2.56, 0.41, 0.1], "O23": [3.98, 6.7, 4.62], "O24": [1.64, 3.19, 3.07], "O25": [9.8, 1.73, 11.65], "O26": [4.08, -0.11, 2.67], "O28": [2.1, 3.49, 5.54], "O29": [9.5, 2.26, 5.68], "O30": [3.34, 3.19, 7.8], "O31": [10.26, 1.63, 8.09], "O32": [2.39, 7.67, 8.09], "O33": [7.46, 6.14, 10.05], "O34": [1.82, 5.29, 7.32], "O35": [10.59, 8.69, 10.57], "O36": [11.66, 2.99, 1.15], "O37": [10.88, 5.1, 11.39], "O39": [6.02, 1.63, 2.82], "O40": [0.3, 8.77, 6.82], "O41": [2.99, 9.95, 10.27], "O42": [9.41, 10.96, 10.35], "O44": [5.28, 6.24, 2.25], "O47": [9.54, 8.81, 5.83], "O49": [3.92, 4.4, 3.68], "O50": [10.55, 8.47, 1.6], "O51": [6.71, 3.58, 11.22], "O53": [0.71, 6.18, 9.53], "O54": [0.63, 7.31, 11.87], "O55": [0.84, 9.75, 0.31], "O56": [4.85, 10.08, 8.3], "O60": [8.16, 10.97, 1.03], "O61": [7.85, 8.81, 10.43], "O62": [6.81, 0.87, 5.16], "O65": [5.03, 1.4, 6.91], "O66": [3.7, 1.93, 4.18], "O67": [5.53, 2.58, 9.11], "O68": [4.46, 8.98, 3.7], "O70": [9.4, 9.22, 8.37], "O71": [6.1, 7.89, 8.7], "O72": [3.15, 3.09, 10.75], "Si73": [8.75, 0.65, 11.2], "Si74": [0.48, 5.87, 11.13], "Si75": [0.15, 3.56, 2.62], "Si76": [6.26, 2.25, 10.54], "Si79": [5.82, 9.01, 7.58], "Si80": [11.52, 8.51, 0.31], "Si81": [9.19, 1.32, 6.95], "Si82": [6.48, 1.84, 6.39], "Si84": [10.42, 3.38, 11.64], "Si85": [9.28, 9.41, 9.96], "Si86": [6.79, 7.59, 10.16], "Si87": [10.99, 3.02, 8.49], "Si88": [3.6, 1.67, 0.11], "Si89": [8.82, 9.72, 6.97], "Si92": [4.87, 5.7, 3.71], "Si100": [2.83, 3.3, 4.13], "Si101": [2.04, 6.19, 8.64], "Si102": [3.19, 4.72, 10.94], "Si105": [5.71, 5.9, 0.69], "Si107": [1.98, 3.7, 7.12], "Os108": [7.84, 5.16, 11.68]}}], "notes_on_the_results": {"warnings": ["HSE06 often shares a hole between two O in silica, as at five of our six sites of Al there, where spin resonance finds it on one."]}}